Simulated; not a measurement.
{"formula": "MnCo4In", "space_group": "F-43m", "property": "magnetic ground state among collinear orders", "method": {"name": "r²SCAN", "program": "our DFT code", "known_error": "On metals of V to Ni other than oxides and halides in our tests, it told rightly whether a magnet has a net moment or is an antiferromagnet in 82 of 96, made strong magnets' net moments 14% too large on average, and gave moments to 13 of 22 that have no magnetic order. Its competing phases and elements may have used any of our builds. Put on one zero, their energies agreed within 0.13 meV per atom in nine of ten, but about one magnetic run in fifty ended in another state."}, "notes": ["The moments are spins alone, and a site's is that within a sphere whose radius is about 0.4 of its atom's shortest bond.", "Moments that are too large can reverse the polarisation's sign, as they do in iron.", "r²SCAN puts the magnetic metals Cr, Fe and Co too low in energy beside many of their compounds, so one that has been made can seem unstable, most of all where that element is among its competing phases.", "In our tests r²SCAN made most magnetic metals' net moments too large, a few by over half. A weak moment can be several times too large, and even a large one may not be real."], "caution": "Some of these results are doubtful; see the notes after them.", "structure": {"cell": {"a": 6.779}, "sites": [["Mn", "4a", 0, 0, 0], ["Co", "16e", 0.6258, 0.6258, 0.6258], ["In", "4c", 0.25, 0.25, 0.25]], "relaxed_in": "r²SCAN", "starting_structure": "a calculated one from the Alexandria database"}, "values": {"magnetic_order": "ferromagnetic", "kind_of_order_is_decided_in_this_method": true, "net_moment_μB_per_formula_unit": 10.79, "magnetisation_T": 1.61, "site_moments_μB": {"Mn": 3.78, "Co": 1.92, "In": -0.07}, "spin_polarisation_at_fermi_level_percent": -66, "list_of_orders": [{"order": "parallel spins", "energy_meV_per_magnetic_atom": 0}, {"order": "spins opposed in none of the Co–Co pairs at 2.38 Å, half at 2.41 Å and 1/4 of the Co–Mn pairs at 2.81 Å", "energy_meV_per_magnetic_atom": 134}, {"order": "spins opposed in none of the Co–Co pairs at 2.38 Å, half at 2.41 Å and 3/4 of the Co–Mn pairs at 2.81 Å", "energy_meV_per_magnetic_atom": 152}, {"order": "Co opposed to Mn (spins opposed in none of the Co–Co pairs at 2.38 Å, none at 2.41 Å and all of the Co–Mn pairs at 2.81 Å)", "energy_meV_per_magnetic_atom": 161}]}, "ground_state": {"method": "r²SCAN", "program": "our DFT code", "energy_above_hull_meV_per_atom": 77}, "repeats": [{"of": "relaxation and ground state", "report": ["VASP relaxed MnCo₄In again in r²SCAN, from our DFT code's structure but with its own starting spins, with VASP's own PAW files and energies of the elements. Our DFT code's values are in brackets.", "It has space group F-43m, with a = 6.777 Å (6.779 Å).", "Formation energy: 0.001 eV per atom (−0.001).", "Volume: 12.97 Å³ per atom (12.98).", "Gap: 0.00 eV (0.00).", "Net moment: 10.77 μB per formula unit (10.79).", "Largest site moment: 3.78 μB (3.78).", "Magnetism: ferromagnetic, with a net moment of 10.77 μB per formula unit (μ₀M = 1.613 T). The moments within atomic spheres, whose radii are about 0.4 of each atom's shortest bond and so grow with it, are Mn 3.78, Co 1.92, In −0.07 μB.", "This is the lowest state found from ten collinear starts. On the structure relaxed from parallel spins, rougher runs with fewer k-points give the states these energies in meV per Mn or Co atom, by the share of pairs that are opposed: parallel, 0; none of Co–Co at 2.38 Å, half at 2.41 Å and 1/4 of Co–Mn at 2.81 Å, +132; none of Co–Co at 2.38 Å, half at 2.41 Å and 3/4 of Co–Mn at 2.81 Å, +149; Co opposed to Mn (none of Co–Co at 2.38 Å, none at 2.41 Å and all of Co–Mn at 2.81 Å), +153. With each relaxed and with the full k-points, the best other state lies 121 meV per Mn or Co atom higher. The list leaves out further states, from +159 up."], "run_times": {"this_calculation": ["VASP, r²SCAN single point, 10 runs (spin-polarised): from 2.7 min (6 atoms, 4×4×4 k-mesh, light settings) to 70 min (6 atoms, 7×7×7 k-mesh, light settings) on 4 vCPUs (AMD EPYC), summing to 4.0 h.", "VASP, r²SCAN single point, 6 runs (12 atoms, spin-polarised): from 11 min (256 k-points, light settings) to 98 min (338 k-points) on 16 vCPUs (AMD EPYC), summing to 4.3 h.", "The learned potential PET-OMat, finite-difference Hessian to precondition DFT's relaxation, 4 runs: from 9 s (6 atoms) to 13 s (12 atoms) on 4 vCPUs, summing to 46 s.", "VASP, r²SCAN relaxation, 4 runs (spin-polarised): from 13 min (6 atoms, 7×7×7 k-mesh, 5 steps) to 1.7 h (12 atoms, 196 k-points, 4 steps) on 16 vCPUs, summing to 4.6 h.", "VASP, r²SCAN single point with band energies (6 atoms, 9×9×9 k-mesh, bands at 68 k-points, spin-polarised): 5.1 min on 16 vCPUs (Intel Xeon).", "Together these used 160 vCPU-hours."]}}], "notes_on_the_results": {"notes": ["By their coarse meshes of k-points, the list's energies can be several meV off.", "The polarisation is averaged over about 0.1 eV, and is negative since it favours the minority spin.", "This is the lowest state found from ten collinear starts. The list's distances and energies, per Mn or Co atom, are from rougher runs with fewer k-points, on the structure relaxed from parallel spins. With the two compared states relaxed and with the full k-points, the best other state lies 124 meV per Mn or Co atom higher. The list leaves out further states, from +159 up."]}}